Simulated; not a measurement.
{"formula": "Co3TeO6", "space_group": "R3", "property": "band gap", "method": {"name": "HSE06, without phonons or spin–orbit coupling, but for the values that name the coupling", "program": "dft", "known_error": "In our tests on 44 magnetic insulators of 3d metals, HSE06 missed the measured gap, mostly an edge of absorption, by 0.7 eV on average, and was usually too wide."}, "notes": ["Whether the gap is direct is judged in the zone of the magnetic cell, which is twice as large as the crystal's primitive cell and folds its bands.", "Excitations within a partly filled d shell can absorb light far below this gap.", "That is with the moments along c, and is only an estimate, since a magnet's band edges may be other states in the two methods.", "The remaining notes are on the crystal's structure and ground state.", "r²SCAN+U can choose the wrong magnetic order, or give one to a crystal that really has none."], "caution": "The crystal's structure or ground state is in some doubt; see the notes after the results.", "structure": {"cell": {"a": 5.208, "c": 13.8}, "sites": [["Co", "3a", 0, 0, 0], ["Co", "3a", 0, 0, 0.2141], ["Co", "3a", 0, 0, 0.4925], ["Te", "3a", 0, 0, 0.7029], ["O", "9b", 0.033, 0.3347, 0.7736], ["O", "9b", 0.0468, 0.6756, 0.2802]], "relaxed_in": "r²SCAN+U (U = 2.3 eV on Co)", "starting_structure": "a calculated one from the Open Quantum Materials Database"}, "values": {"band_gap_eV": 2.71, "gap_type": "indirect, but nearly direct", "least_direct_gap_eV": 2.73, "band_gap_with_spin_orbit_eV": 2.71, "sizes_of_the_largest_moments_within_atomic_spheres_μB": {"Co": 2.61}}, "measured": ["Measured: ordered moment 2.87 μB (for Co, 1.5 K, neutron powder diffraction)."], "ground_state": {"method": "r²SCAN+U", "program": "dft", "energy_above_hull_meV_per_atom": 7, "band_gap_eV": 1.88, "band_gap_with_spin_orbit_eV": 1.88, "magnetic_order": "antiferromagnetic", "kind_of_order_is_decided_in_this_method": false}, "notes_on_the_results": {"notes": ["Spin–orbit coupling doesn't change the gap in r²SCAN+U on this structure, and so is taken not to change HSE06's.", "The remaining notes are on the crystal's structure and ground state.", "The crystal lies 7 meV per atom above another structure of this formula, a measured one (COD 2015468) in space group C2/c.", "The magnetic order is undecided, since the lowest states are too close to rank with confidence.", "The gap depends on the order: in r²SCAN+U and on the same k-points, another state, with a net moment of 3.0 μB per formula unit, has a gap that is 0.21 eV narrower."]}, "run_times": {"this_property": ["HSE06 single point (20 atoms, 32 k-points, spin-polarised): 32 s on 16 vCPUs (AMD EPYC)."]}}